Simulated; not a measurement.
{"series": "The residual resistivity of Cu (fcc) with F on sites of Cu", "what_changes": "their number", "about": "These values are gathered from the members' own records, and the series may have further members that aren't given here. A pair of members is compared in the methods that have both. The methods disagree on it if two put it in opposite orders, each by more than any stated margin, and it's otherwise too close to tell if one is within that margin. Signs are counted likewise. A percentage is null where the mean size is within the margin. Agreement between methods doesn't show that they're right.", "quantities": [{"quantity": "the residual resistivity, in µΩ·cm", "methods_and_checks": ["The Kubo–Greenwood formula on plane-wave DFT in VASP, with our own extrapolation from an added scattering rate η to none, in three random supercells of about 200 sites, with their atoms at rest after relaxations by a learned potential and then PBEsol. The cells' scatter leaves a value unsure by several per cent or more, in all the methods alike, so close members' order is unsure. We didn't calculate whether a crystal would hold so much disorder. We compared about 680 of our results with about 3 defects for each 100 sites, in PBEsol, with the dilute limit by another method and program, which they needn't match exactly. In hosts with ample carriers, about 530 defects with no spin gave a median of 0.99 times that limit, with four fifths between 0.78 and 1.22 times, and all between 0.3 and 2.5. Another 70 weak scatterers, whose limit is under 5 µΩ·cm, gave 0.8 to 2.3 times, and 34 that were run with spin 0.2 to 1.9. In semimetals and other hosts with few carriers, 46 gave 0.1 to 3.3 times. That leaves out the cases that we call unresolved and ten whose guests lay in another place, and no larger amount was compared. The functionals share these errors, so their spread is no bound on them. This method narrowly passed its lab check on crystals. r²SCAN (or PBEsol, for three with moments) was off by a factor of 1.32 on average, where our limit for passing is 1.35, against the measured residual resistivities of 21 crystals with 2 to 26% of vacancies or solutes. It gave 0.6 to 1.3 times the measured value, but 3.5 times for one nitride whose perfect crystal is unstable. It put in the right order all ten pairs that differ only in amount, and whose measured values differ by over 20%. None had interstitials or exchanged atoms, and none was of NiAl, TiN, Ru, Mo, Rh or Ir."], "members": [{"member": "2.9 for each 100 of all its sites", "note": "In the relaxation up to 3 of a cell's atoms on sites moved by over 0.6 Å, so many of its defects may have changed their form, and the name says only how they began.", "r²SCAN": 11.5, "PBEsol": 11.4, "LDA": 11.4}, {"member": "5.8 for each 100 of all its sites", "note": "In the relaxation up to 8 of a cell's atoms on sites moved by over 0.6 Å, so many of its defects may have changed their form, and the name says only how they began.", "r²SCAN": 28.9, "PBEsol": 27.9, "LDA": 27.7}, {"member": "12.0 for each 100 of all its sites", "note": "In the relaxation up to 15% of a cell's atoms on sites moved by over 0.6 Å, so the lattice has partly rebuilt itself, and the name says only how it began.", "r²SCAN": 68.3, "PBEsol": 65.2, "LDA": 64.8}], "agreement": {"margin": 2.0, "all methods": {"on_each_member's_sign": {"agree": 3, "disagree": 0}, "on_each_pair's_order": {"agree": 3, "disagree": 0}}, "PBEsol against r²SCAN": {"on_each_member's_sign": {"agree": 3, "disagree": 0}, "on_each_pair's_order": {"agree": 3, "disagree": 0}, "mean_difference": -1.4, "mean_absolute_difference_as_percent_of_the_mean_size": 3.9, "mean_absolute_difference_in_changes_between_members_as_percent_of_their_mean_size": 5.3}, "LDA against r²SCAN": {"on_each_member's_sign": {"agree": 3, "disagree": 0}, "on_each_pair's_order": {"agree": 3, "disagree": 0}, "mean_difference": -1.6, "mean_absolute_difference_as_percent_of_the_mean_size": 4.4, "mean_absolute_difference_in_changes_between_members_as_percent_of_their_mean_size": 6.0}}}]}